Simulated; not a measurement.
{"formula": "Y6AgTe5", "space_group": "C2/m", "property": "orbital make-up of the electronic states", "method": {"name": "r²SCAN+rVV10, with Löwdin's projections of the states", "program": "our DFT code", "known_error": "In our tests on 61 crystals, our DFT code and VASP agreed within 0.05 eV on a centre and 1 point on a share nine times in ten, but another choice of orbitals often changes a share by 10 to 60% of itself, and typically moves a centre by 0.1 eV, or by 0.3 for an early metal's d and 0.7 for a metal's p."}, "notes": ["Our DFT code projects the states on free atoms' orbitals, made orthogonal by Löwdin's method, and our own script averages over energy, so counts and shares are approximate.", "A shell's centre is the mean energy of the middle 80% of its filled states, over all its element's atoms, and its marks are the means around their 10% and 90% points. Its count includes its share of the bonds, so a formally empty shell has one too.", "Energies are from the Fermi level, and states are counted down to −12 eV, or −17 for Y 4d, Te 5s and Te 5p. A shell may have gaps between its marks, so its centre is a mean and needn't be a level. Weight in a distant band can pull a mark far out, and the centre too.", "Densities of states are of both spins, and are converged to about 5%, except beside narrow peaks and in dips. Those at the Fermi level are averaged over about 0.1 eV, so beside a steep edge they take in its tail.", "The rest of the states lies in shells that aren't named, such as most elements' outer s, or in no orbital, as between the atoms. Most metals' empty p shells aren't projected on, so their neighbours' counts and shares take in part of that weight.", "The d shell of Y is wide enough to take in part of the neighbours' states, so its weight in the filled states and at the Fermi level can be too high.", "These states are calculated without spin–orbit coupling, which would split Te 5p."], "values": {"filled_shells": {"Ag 4d": {"electrons_per_atom": 9.6, "centre_eV": -5.46, "lower_mark_eV": -5.6, "upper_mark_eV": -5.1}, "Y 4d": {"electrons_per_atom": 2.2, "centre_eV": -2.84, "lower_mark_eV": null, "upper_mark_eV": -0.4}, "Te 5s": {"electrons_per_atom": 1.6, "centre_eV": -12.68, "lower_mark_eV": -13.0, "upper_mark_eV": -12.3}, "Te 5p": {"electrons_per_atom": 4.5, "centre_eV": -4.34, "lower_mark_eV": -5.6, "upper_mark_eV": -3.2}}, "states_at_the_fermi_level_per_eV_per_atom": 0.36, "mean_states_per_eV_per_atom_in_ranges_from_the_fermi_level": {"−1.5 to 0 eV": 0.39, "−0.3 to 0 eV": 0.35, "0 to 0.3 eV": 0.38, "0 to 1.5 eV": 0.66}, "shares_at_the_fermi_level_percent": {"Y 4d": 77, "Te 5p": 8, "Ag 4d": 1, "the rest": 14}, "states_at_the_fermi_level_per_eV_per_atom_of_its_element": {"Ag 4d": 0.055, "Y 4d": 0.56, "Te 5s": 0.004, "Te 5p": 0.069}}, "structure": {"cell": {"a": 7.515, "b": 12.983, "c": 7.494, "beta": 109.44}, "sites": [["Ag", "2a", 0, 0, 0], ["Y", "4i", 0.2323, 0, 0.7566], ["Y", "8j", 0.2343, 0.1572, 0.2347], ["Te", "2d", 0, 0.5, 0.5], ["Te", "4g", 0, 0.3357, 0], ["Te", "4h", 0, 0.1764, 0.5]], "relaxed_in": "r²SCAN+rVV10", "starting_structure": "a calculated one from the Alexandria database"}, "ground_state": {"method": "r²SCAN+rVV10", "program": "our DFT code", "energy_above_hull_meV_per_atom": 3, "magnetic_order": "none"}, "notes_on_the_results": {"notes": ["Part of Y 4d lies far down, among the s bands, which pull its lower mark down to −8.1 eV, so that isn't given as a value.", "Within 1.5 eV of the Fermi level the density of states, per eV and atom and averaged over about 0.1 eV, is highest (1.15) at the upper end of that range. Unaveraged, it is under 0.002, as in a gap or a very light band, from about −2.73 to −1.13 eV."]}, "run_times": {"this_property": ["Our DFT code, r²SCAN+rVV10 single point with density of states (12 atoms, 180 k-points, 1,210-point k-mesh for the density of states): 85 s on 16 vCPUs (AMD EPYC)."]}}